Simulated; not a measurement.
{"material": "perovskite BaTiO₃, as a (111) film at +2% biaxial strain", "wanted": "its permittivity, soft modes and gap, as a capacitor's dielectric", "series": ["perovskite ATiO₃, as a (111) film at +2% biaxial strain: A changes", "perovskite BaTiO₃, as a (hkl) film at +2% biaxial strain: the film's plane changes", "perovskite BaTiO₃, as a (111) film under biaxial strain: the strain changes", "perovskite BaMO₃, as a (111) film at +2% biaxial strain: M changes"], "method": "Plane-wave PAW DFT in VASP 6.6.1 (a patched build, r10), at 0 K and without spin, in a neutral periodic cell, Ba₄Ti₄O₁₂. It has a cutoff of 600 eV, mostly the GW potentials, a correction for Pulay stress, and 16 k-points, moved a quarter of a step off Γ. The learned potential PET-MAD searched for distortions from 33 shaken starts, and PBEsol relaxed its lowest 3 minima and went on from the lowest. Each functional relaxed the atoms and the lattice itself, and went on downhill wherever a vibration at Γ was unstable, alone or with a strain, whose stiffness was taken from the learned potential. So only distortions with this cell's period were tried. The film is a bulk cell with no surfaces, which can stretch and shear out of its plane. Its strain is counted from the stress-free cell's lattice in the same functional, made cubic at its own volume, and is positive in tension. Force constants are by central differences: along all 57 directions in PBEsol, and along the soft and polar ones (10 in r²SCAN+rVV10 and 9 in the LDA) in the others, with PBEsol's between the rest. Optical permittivities and Born charges are by perturbation theory, which VASP doesn't have for meta-GGAs. So each permittivity that is labelled r²SCAN+rVV10 has that functional's structure and forces, but PBEsol's optical part and Born charges on that structure. For fields of 1 MV/cm, the atoms are relaxed at fixed strain under the field's forces on their zero-field Born charges, with the symmetry that the field leaves. Gaps are on a finer mesh through Γ. A hybrid's is for the r²SCAN+rVV10 structure, as PBEsol's gap there plus the hybrid's change from it on a coarse mesh. The dielectric-dependent hybrid is PBE0 with its share of exact exchange set to 1 over PBEsol's mean optical permittivity there.", "definitions": "Permittivities are relative and at fixed strain, for one domain with classical ions at 0 K, and have no part from moving walls, hopping defects or carriers. a, b and c are the conventional axes of the ideal perovskite structure, as this cell deforms them. Where it shears them, values along a, b and c are along the three perpendicular directions that lie nearest to them. A mean is a third of the trace. A numerical range is for every force constant being 0.1 eV/Å² stiffer or softer, and a permittivity is given as over a value where a direction that carries a dipole is too flat to resolve. The permittivity between two fields is the change in electric displacement over the change in field, each applied to the relaxed cell. An axis's soft mode is the lowest transverse vibration that gives at least a tenth of the ions' permittivity along it, or else the one that gives most. Where several give about a tenth, a slight change in the forces can change which that is. Even with no strain, a film's plane can split equal vibrations, and so their share. A negative frequency is an imaginary one. A polar distortion is one that allows a polarisation which the ions on their ideal sites wouldn't, and may be only a dopant's off-centring. Shifts are from the nearest ideal sites, less the anions' mean shift. Their polarisation has no part from the electrons, and includes that of the atoms that move around a dopant or vacancy, which isn't ferroelectricity. Space groups hold within 0.012 Å, and coordinations are Hoppe's effective ones. A cell's framework is the bonds of the cations on Ti's sites, up to 1.3 times each one's mean length. The cell counts as its phase while it keeps most of the ideal framework's bonds, gains few others, and keeps roughly its shape, so it may be tilted, distorted, or rebuilt around a dopant.", "known_errors": ["Against measurements, where the first method is judged by marks that were set beforehand. In these checks alone, a cell with any polar distortion counts as having a 1/ε of 0, since none of the measured crystals is ferroelectric.", "1/ε of titanates and KTaO₃ at room temperature, in r²SCAN+rVV10, PBEsol and the LDA: 5 values are off by a mean 46%, 61% and 32%, or with signs −43%, −61% and −12% (mark 20%). That misses. Scored again afterwards, with each polar cell's own permittivity: 5 values are off by a mean 36%, 42% and 32%, or with signs −33%, −41% and −12%.", "1/ε of rutile, titanates and BaZrO₃ under 50 K, in r²SCAN+rVV10, PBEsol and the LDA: 6 values are off by a mean 32%, 49% and 31%, or with signs −27%, −49% and −2.7% (mark 20%). That misses.", "1/ε between undoped oxides or their axes, in r²SCAN+rVV10, PBEsol and the LDA: 20 changes are off by 23%, 24% and 26% of their mean size (mark 50%); the sign is right in 20, 20 and 20 of 20 (mark 80%). That passes. Scored again afterwards, with each polar cell's own permittivity: 20 changes are off by 24%, 26% and 26% of their mean size; the sign is right in 20, 19 and 20 of 20.", "Whether a crystal, alloy or strained film is ferroelectric when cold, in r²SCAN+rVV10, PBEsol and the LDA: it's right in 17, 15 and 17 of 19 (mark 80%). That passes.", "Anatase's soft mode under strain, with no measurement on strained rutile, in r²SCAN+rVV10, PBEsol and the LDA: 3 changes are off by 113%, 121% and 62% of their mean size (mark 50%); the sign is right in 3, 3 and 3 of 3 (mark 100%). That misses.", "SrTiO₃'s permittivity between ±1 MV/cm at room temperature, from a fit that is probably extrapolated, and which of two directions in rutile a field lowers more, in r²SCAN+rVV10, PBEsol and the LDA: 1 value is off by 39%, 54% and 17%, or with signs 39%, 54% and 17% (mark 30%); the sign is right in 1, 1 and 1 of 1 (mark 100%). That misses.", "Undoped oxides' soft modes at room temperature, in r²SCAN+rVV10, PBEsol and the LDA: 11 values are off by a mean 17%, 27% and 15%, or with signs −14%, −27% and −9% (mark 15%). That misses.", "Lattice constants from rutile to RuO₂, IrO₂ and SnO₂, in r²SCAN+rVV10, PBEsol and the LDA: 6 changes are off by 10%, 17% and 16% of their mean size (mark 20%); the sign is right in 6, 6 and 6 of 6 (mark 100%). That passes.", "Undoped oxides' lattice constants at room temperature, in r²SCAN+rVV10, PBEsol and the LDA: 12 values are off by a mean 0.2%, 0.3% and 1.2%, or with signs −0.2%, −0.3% and −1.2% (mark 0.5%). That passes.", "Undoped oxides' optical permittivity, which for the first method is PBEsol's on its structure, in r²SCAN+rVV10, PBEsol and the LDA: 7 values are off by a mean 15%, 16% and 15%, or with signs 15%, 16% and 15% (mark 10%). That misses.", "Undoped oxides' gaps, mostly optical ones, in HSE06, the dielectric-dependent hybrid, r²SCAN+rVV10, PBEsol and the LDA: 18 values are off by a mean 8%, 6%, 29%, 42% and 40%, or with signs −2.6%, 3.0%, −29%, −42% and −40% (mark 10%); 11 changes are off by 38%, 20%, 38%, 48% and 43% of their mean size (mark 50%); the sign is right in 10, 11, 10, 9 and 10 of 11 (mark 80%). That passes.", "A ferroelectric cell's permittivity is that of one frozen domain. So a dopant or strain that makes it more polar can lower it here, and yet raise it at room temperature, by bringing the Curie point nearer. No such permittivity has a check against measurements.", "A finer k-mesh moved a soft mode's force constant by up to 0.1 eV/Å² in rutile, anatase and SrTiO₃, which is about 3% of a permittivity of 100, and 30% of one of 1,000. Equivalent axes can differ by as much. Four cases were repeated whole on finer meshes, which moved their gaps by under 1%.", "In the first 63 repeats in Quantum ESPRESSO, with other potentials, PBEsol's 1/ε differed by a median 3%. Soft crystals differed more: KTaO₃'s permittivity was about 330 here and 2,500 there, and BaO's 109 and 75.", "The learned potential slightly favours polar forms. Of the first 135 cells that were searched again from another seed, two ended lower, by 1 and 4 meV per formula unit. "], "doubts": ["Some of these results are doubtful; see the notes after them."], "static_permittivity_normal_to_the_film": {"r²SCAN+rVV10": 34.4, "PBEsol": 38.1, "LDA": 47.6}, "static_permittivity_along_a_b_c": {"r²SCAN+rVV10": [33.2, 33.5, 33.2], "PBEsol": [37.6, 37.3, 37.6], "LDA": [49.9, 44.8, 49.9]}, "mean_static_permittivity": {"r²SCAN+rVV10": 33.3, "PBEsol": 37.5, "LDA": 48.2}, "principal_static_permittivities": {"r²SCAN+rVV10": [20.9, 37.4, 41.7], "PBEsol": [23.9, 41.4, 47.2], "LDA": [30.6, 50.5, 63.6]}, "optical_permittivity_along_a_b_c": {"PBEsol on the r²SCAN+rVV10 structure": [5.6, 5.64, 5.6], "PBEsol": [5.67, 5.7, 5.67], "LDA": [5.93, 5.92, 5.93]}, "normal to the film": {"static_permittivity's_numerical_range": {"r²SCAN+rVV10": [34.0, 34.8], "PBEsol": [37.5, 38.6], "LDA": [46.9, 48.4]}, "permittivity_between_fields_of_±1_MV_per_cm": {"r²SCAN+rVV10": 34.5, "PBEsol": 38.0, "LDA": 48.4}, "polarisation_gained_in_each_field_uC_per_cm2": {"r²SCAN+rVV10": [2.94, 2.99], "PBEsol": [3.25, 3.3], "LDA": [4.19, 4.2]}, "energy_stored_in_each_field_J_per_cm3": {"r²SCAN+rVV10": [1.47, 1.49], "PBEsol": [1.62, 1.63], "LDA": [2.11, 2.12]}}, "soft_mode_along_a_b_c_per_cm": {"r²SCAN+rVV10": [156, 160, 156], "PBEsol": [144, 150, 144], "LDA": [152, 159, 152]}, "its_share_of_the_ions'_permittivity": {"r²SCAN+rVV10": [0.17, 0.16, 0.17], "PBEsol": [0.2, 0.2, 0.2], "LDA": [0.2, 0.18, 0.2]}, "the_cell's_lowest_and_highest_optical_vibration_per_cm": {"PBEsol": [89, 758]}, "gap_eV": {"r²SCAN+rVV10": 2.93, "PBEsol": 2.5, "LDA": 2.29, "HSE06": 4.05, "dielectric-dependent hybrid": 4.15}, "dielectric-dependent_hybrid's_share_of_exact_exchange": 0.178, "space_group": {"r²SCAN+rVV10": "Cm, with a polar distortion", "PBEsol": "Cm, with a polar distortion", "LDA": "Cm, with a polar distortion"}, "a_b_c_A": {"r²SCAN+rVV10": [4.059, 4.037, 4.059], "PBEsol": [4.042, 4.022, 4.042], "LDA": [3.994, 3.986, 3.994]}, "angles_deg": {"r²SCAN+rVV10": [91.1, 90.8, 91.1], "PBEsol": [91.1, 90.8, 91.1], "LDA": [91.1, 90.9, 91.1]}, "volume_per_formula_unit_A3": {"r²SCAN+rVV10": 66.48, "PBEsol": 65.68, "LDA": 63.56}, "mean_polar_shift_of_Ti_along_a_b_c_A": {"r²SCAN+rVV10": [-0.139, 0.135, -0.139], "PBEsol": [-0.134, 0.131, -0.134], "LDA": [-0.109, 0.114, -0.109]}, "polarisation_of_the_ions'_shifts_by_formal_charges_uC_per_cm2": {"r²SCAN+rVV10": 29.4, "PBEsol": 29.1, "LDA": 25.0}, "mean_angle_at_the_anions_that_join_octahedra_deg": {"r²SCAN+rVV10": 170.2, "PBEsol": 170.4, "LDA": 171.8}, "as_a_film": {"normal_along_a_b_c": [0.58, 0.58, 0.58], "mean_stress_in_the_plane_GPa": {"r²SCAN+rVV10": 5.3, "PBEsol": 5.2, "LDA": 6.0}, "energy_over_the_stress-free_cell_meV_per_formula_unit": {"r²SCAN+rVV10": 45.0, "PBEsol": 42.8, "LDA": 49.0}}, "what_explains_them_in_r²SCAN+rVV10": {"by_element": {"Ba": {"mean_bond_A": 2.858, "shortest_bond_A": 2.759, "coordination": 11.8, "largest_shift_A": 0.13, "mean_PBEsol_born_charge_along_a_b_c_e": [2.8, 2.78, 2.8]}, "Ti": {"mean_bond_A": 1.932, "shortest_bond_A": 1.864, "coordination": 4.6, "largest_shift_A": 0.24, "mean_PBEsol_born_charge_along_a_b_c_e": [5.72, 5.83, 5.72]}, "O": {"largest_shift_A": 0.04, "mean_PBEsol_born_charge_along_a_b_c_e": [-2.84, -2.87, -2.84]}}, "framework's_bonds": {"ideal": 24, "lost": 0, "new": 0}, "valence_edge": {"over_the_mean_potential_at_the_oxygen_cores_eV": 122.04, "elements'_shares": {"O": 0.99}}, "conduction_edge": {"over_the_mean_potential_at_the_oxygen_cores_eV": 124.97, "elements'_shares": {"Ti": 0.86, "O": 0.12}}}, "changes": {"from": "perovskite BaTiO₃, as a (111) film at 0% biaxial strain", "1000 over the static permittivity normal to the film": {"r²SCAN+rVV10": 12.1, "PBEsol": 11.3, "LDA": 11.5, "methods_agree_on_the_sign": "yes"}, "1000 over the mean static permittivity": {"r²SCAN+rVV10": 10.2, "PBEsol": 9.4, "LDA": 9.7, "methods_agree_on_the_sign": "yes"}, "the permittivity between fields of ±1 MV/cm normal to the film": {"r²SCAN+rVV10": -27.7, "PBEsol": -35.4, "LDA": -153.6, "methods_agree_on_the_sign": "yes"}, "the gap, in eV": {"r²SCAN+rVV10": 0.21, "PBEsol": 0.21, "LDA": 0.17, "HSE06": 0.22, "dielectric-dependent hybrid": 0.31, "methods_agree_on_the_sign": "yes"}}, "r²SCAN+rVV10_structure": {"cell_A": [[4.032, 3.987, -0.054], [4.086, -4.086, 0.0], [0.054, 0.099, -8.118]], "fractional_positions": {"Ba": "0.9998 0.9917 0.5042; 0.9998 0.9917 0.0042; 0.4998 0.4917 0.5042; 0.4998 0.4917 0.0042", "Ti": "0.9995 0.4770 0.7617; 0.9995 0.4770 0.2617; 0.4995 0.9770 0.7617; 0.4995 0.9770 0.2617", "O": "0.9992 0.5062 0.4906; 0.9992 0.5062 0.9906; 0.2456 0.2621 0.7462; 0.4992 0.0062 0.4906; 0.2456 0.2621 0.2462; 0.4992 0.0062 0.9906; 0.2559 0.7630 0.7473; 0.2559 0.7630 0.2473; 0.7559 0.2630 0.7473; 0.7456 0.7621 0.7462; 0.7559 0.2630 0.2473; 0.7456 0.7621 0.2462"}}, "notes_on_the_results": {"doubts": ["In r²SCAN+rVV10, PBEsol and the LDA the cell is polar, so its permittivity may be a frozen ferroelectric's, and far from that at room temperature."]}, "run_times": ["a search with the learned potential PET-MAD, 2 runs (20 atoms): 70 to 81 s each on 16 vCPUs (AMD EPYC).", "PBEsol relaxation in VASP, 8 runs (20 atoms): 164 to 390 s each on 16 vCPUs (AMD EPYC, Intel Xeon).", "PBEsol forces on displaced atoms in VASP, 4 runs (20 atoms): 767 to 1,213 s each on 16 vCPUs (AMD EPYC).", "r²SCAN+rVV10 relaxation in VASP, 2 runs (20 atoms): 628 to 640 s each on 16 vCPUs (AMD EPYC).", "PBEsol permittivity and Born charges by perturbation theory in VASP, 3 runs (20 atoms): 828 to 1,120 s each on 16 vCPUs (AMD EPYC, Intel Xeon).", "r²SCAN+rVV10 forces on displaced atoms in VASP, 6 runs (20 atoms): 613 to 867 s each on 16 vCPUs (AMD EPYC, Intel Xeon).", "r²SCAN+rVV10 relaxation under constant forces in VASP, 2 runs (20 atoms): 672 to 730 s each on 16 vCPUs (AMD EPYC).", "r²SCAN+rVV10 levels on a fine mesh in VASP (20 atoms): 252 s on 16 vCPUs (Intel Xeon).", "PBEsol relaxation under constant forces in VASP, 2 runs (20 atoms): 227 to 234 s each on 16 vCPUs (AMD EPYC).", "PBEsol levels on a fine mesh in VASP, 3 runs (20 atoms): 187 to 291 s each on 16 vCPUs (AMD EPYC).", "LDA relaxation in VASP, 2 runs (20 atoms): 174 to 238 s each on 16 vCPUs (Intel Xeon).", "LDA forces on displaced atoms in VASP, 2 runs (20 atoms): 547 to 613 s each on 16 vCPUs (AMD EPYC, Intel Xeon).", "LDA permittivity and Born charges by perturbation theory in VASP (20 atoms): 898 s on 16 vCPUs (AMD EPYC).", "LDA relaxation under constant forces in VASP, 2 runs (20 atoms): 211 to 219 s each on 16 vCPUs (AMD EPYC).", "LDA levels on a fine mesh in VASP (20 atoms): 203 s on 16 vCPUs (AMD EPYC).", "HSE06 single point in VASP, 2 runs (20 atoms): 410 to 503 s each on 32 vCPUs (AMD EPYC).", "dielectric-dependent hybrid single point in VASP (20 atoms): 370 s on 32 vCPUs (AMD EPYC)."]}